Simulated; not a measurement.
{"formula": "HfCu3Si2", "space_group": "C2/m", "property": "plasma frequency and Fermi velocity", "method": {"name": "r²SCAN", "program": "The DFT code and BoltzTraP2 26.3.1", "known_error": "In our tests on 28 metals, its plasma frequencies missed the measured ones by 13% in the median and were mostly too high, most of all in the magnets Fe and FeSn, at 1.7 and 2.6 times the measured."}, "notes": ["BoltzTraP2 interpolated the bands from 352 irreducible k-points. The sums over the Fermi surface are at 300 K, without spin–orbit coupling. The plasma frequency is Drude's, unscreened. All electrons are taken to have one mean free path λ, which isn't calculated. Correlations that make electrons heavier are left out."], "values": {"plasma_frequency_eV": 3.94, "rms_fermi_velocity_1e5_m_per_s": 5.95, "resistivity_times_mean_free_path_1e-16_ohm_m2": 19.8, "lowest_plasma_frequency_eV": 3.56, "highest_plasma_frequency_eV": 4.27, "resistivity_times_mean_free_path_along_best_axis_1e-16_ohm_m2": 17.2, "resistivity_times_mean_free_path_along_worst_axis_1e-16_ohm_m2": 23.1}, "structure": {"cell": {"a": 14.036, "b": 3.765, "c": 7.031, "beta": 116.9}, "sites": [["Hf", "4i", 0.1434, 0, 0.0634], ["Cu", "4i", 0.0431, 0, 0.3798], ["Cu", "4i", 0.3125, 0, 0.5384], ["Cu", "4i", 0.3949, 0, 0.2932], ["Si", "4i", 0.2021, 0, 0.7142], ["Si", "4i", 0.4805, 0, 0.827]], "relaxed_in": "r²SCAN", "starting_structure": "a calculated one from the Alexandria database"}, "ground_state": {"method": "r²SCAN", "program": "dft", "energy_above_hull_meV_per_atom": 43, "magnetic_order": "none"}, "notes_on_the_results": {"notes": ["The plasma frequency is 4.27 eV at 11° from c, 3.94 along b and 3.56 at 11° from the normal to the bc plane, with a root mean square of 3.94. On their own k-mesh, these sums have 0.23 states per eV and atom at the Fermi level.", "The resistivity times λ is 17.2 × 10⁻¹⁶ Ω m² at 15° from c, 20.1 along b and 23.1 at 15° from the normal to the bc plane, with a harmonic mean of 19.8."]}, "run_times": {"this_property": ["r²SCAN single point with band energies, 3 runs (12 atoms, 288 k-points): from 17 s (bands at 137 k-points) to 27 s (bands at 320 k-points) on 16 vCPUs (Intel Xeon), summing to 64 s.", "BoltzTraP2, band interpolation and Boltzmann transport, 2 runs (12 atoms, 4 bands): 4 s (137 irreducible k-points) and 4 s (352 irreducible k-points) on 4 vCPUs (AMD EPYC).", "Together these used 18 vCPU-minutes."]}}